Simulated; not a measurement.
{"stack_from_the_bottom_up": "RuAl(110) | about 7.5 O atoms per nm² | RuAl(110)", "subject": "The electrical resistance and the adhesion of a join that holds foreign atoms, such as an etch, a precursor or the air leaves, as at the floor of a via in a chip's wiring.", "series": ["Conductors on both sides of about 7.5 O atoms per nm² (what changes is the conductor)", "RuAl(110) | about 7.5 O atoms per nm² | another conductor (what changes is that conductor, and with it the match of the lattices)", "O between two crystals of RuAl(110) (what changes is its amount)", "About 7.5 foreign atoms per nm² between two crystals of RuAl(110) (what changes is their element)"], "method": {"structure": "Plane-wave PAW r²SCAN in our DFT code, at 0 K, with a smooth cutoff centred on 540 eV and no spin–orbit coupling. The slab has 101 atoms and 63 Å², with vacuum beyond it and a dipole correction. Its crystals share one plane lattice, at which each bulk was relaxed along the normal. Each lead's outer planes keep that bulk's spacing, and the upper ones move as one block. The rest was relaxed with 12 k-points in the plane and 0.2 eV of Gaussian smearing, with spin. The candidate forms were ranked without spin, and only the lowest few were tried with it.", "search": "The learned potentials PET-MAD-XS and PET-MAD proposed forms, in 1,845 relaxations and short anneals. Those varied each crystal's translation and twin, the foreign atoms' places, those of a compound's unlike atoms, and the number of each lead's atoms at its face (by whole formula units), which come from or go to its bulk. 2 of 4 independent searches ended within 0.01 J/m² of PET-MAD's lowest. r²SCAN relaxed 15 forms, and the lowest that kept both leads' crystals whole is given. The faces, their orientation and the repeat were chosen, and the foreign atoms were kept at the join and from forming a gas's molecules, so their loss wasn't tried.", "resistance": "Landauer transmission at zero bias between two semi-infinite perfect crystals, from plane-wave PAW DFT in our DFT code, in r²SCAN, PBEsol and LDA, all on one structure. The junction's potential comes from a slab of 201 atoms, with about 15 Å or more of each crystal, k-points that span 38 Å or more, a Gaussian smearing of 0.1 eV and no search for lower electronic states. Each crystal's potential comes from a bulk run of its own. The plane waves fade out smoothly around 540 eV in r²SCAN, 510 eV in PBEsol and 540 eV in LDA. The conductance per area, G, is averaged over the electrons' energies at 300 K, with the atoms at rest, and is summed over 86 inequivalent k-points in r²SCAN, on a fixed mesh of 14×12. With G₁ and G₂ the perfect crystals' ballistic conductances, the specific resistance is 1/G − (1/G₁ + 1/G₂)/2, a formula that takes the arriving electrons' directions to be randomised. G is both spins' sum, as if they mixed freely in the crystals. 1 fΩ m² is 10⁻¹⁵ Ω m².", "adhesion": "The work of separation is the least that was found for a cut at the join, with the foreign atoms free to take any place on either face, so a fast crack may need more. The leads' atoms only relax after each such move, though that can rebuild a face. None comes from or goes to the bulk on parting, so the faces keep any vacancies of the join. The potentials relaxed 807 partings, and r²SCAN their best 6. Those came from two independent searches, whose works agreed within 0.01 J/m². They tried other places for the foreign atoms only in cuts that ran among them or within about a plane of the nearest, though then from any depth, and only relaxed the other cuts. Each half keeps the stack's plane lattice, and was shaken and relaxed by r²SCAN, with no other search for reconstructions. The energies are single points with 26 k-points and 0.15 eV of smearing, extrapolated to none, each with a search for lower electronic states, which tries other magnetic orders in r²SCAN only. PBEsol and RPBE use r²SCAN's structures, scaled evenly to their own mean volume of the two leads."}, "checks_and_errors": {"resistance": "This method missed its lab check. On sharp joins of 27 pairs of elemental metals, the main method differed from the resistances measured in cold, mostly sputtered multilayers by a factor of 1.8 on average, with 16 too high, and several off by over threefold. A magnet counted by a quarter of the sum of its two spins' resistances. Without the 4 pairs that mix most in those samples the mean factor was 1.6. Where two pairs' measurements differ by over 75%, it ordered them rightly 83% of the time. Through a layer of h-BN it was many orders of magnitude under the one measurement, whose transferred sheet may not have been in clean contact. We found no usable measurement for a conducting liner, a residue or a compound's join. As a second code, SIESTA with TBtrans repeated 88 of our smaller junctions in PBEsol, on the same structures and by the same formula. Of those, 53 had a liner or residue, and 81 were drawn at random. It gave no result on 2 more. It hadn't finished 2 more. Our DFT code's whole resistance differed from SIESTA's by a median 1.9%, and by at most 17%.", "adhesion": "Works of adhesion missed our lab check, on 12 similar pairs, nearly all with Cu. Clean cells at 0 K differed from the measurements, most of which were made hot, by 99% of their size on average (10 too high).", "our_tests_of_these_stacks": "In 12 stacks, longer leads with refined k-points moved the resistance by under 4%, but by 9% through graphene. In eight, denser k-points moved the work by under 1%. The structure is far less sure. Nearly tied forms have differed twofold in resistance. In ten such joins a repeat of 1.6 to 2 times the area, with nearly the same amount, changed the resistance by a median 11% and by up to 33%. It changed the work by a median 11% and by up to 43%, except that the weakest join's doubled. Those changes include any misses of the searches. In 12 drawn at random, a search of twice the effort from another seed ended over 0.01 J/m² lower twice and higher twice, by up to 0.09 J/m² (about 4% of a typical work). ", "limits": "A join with foreign atoms is in the lowest form that was found with the conductors' faces free to rearrange, and not as a process would leave it. Leads of one conductor are aligned or twinned, so their clean join has no ordinary grain boundary and little or no resistance, whereas two conductors' has its own. The repeat is too small for wide islands. Semilocal functionals can make an oxide or a halide conduct too well."}, "layers_in_r²SCAN": {"lower RuAl": {"crystal": "CsCl type", "surface_cells": 5, "principal_strains_in_the_plane_percent": [0.0, 0.0], "strain_along_the_normal_percent": 0.0}, "O": {"atoms": {"O": 5}, "atoms_per_nm2": 7.9, "range_of_their_heights_A": 2.25}, "upper RuAl": {"crystal": "CsCl type", "surface_cells": 5, "principal_strains_in_the_plane_percent": [0.0, 0.0], "strain_along_the_normal_percent": 0.0, "least_angle_between_its_closest_rows_and_those_of_the_crystal_below_deg": 0}, "the_conductor's_atoms_at_the_join_beyond_two_perfect_faces": -4}, "resistance": {"by_method": {"r²SCAN": {"specific_resistance_fOhm_m2": 2.06, "conductance_per_fOhm_m2": 0.3573, "perfect_crystal's_ballistic_conductance_per_fOhm_m2": 1.36, "percent_of_channels_reflected": 73.7, "specific_resistance_by_spin_fOhm_m2": {"up": 4.07, "down": 4.18}, "change_in_the_resistance_on_every_other_k_point_percent": -0.8}, "PBEsol": {"specific_resistance_fOhm_m2": 1.88, "conductance_per_fOhm_m2": 0.3822, "perfect_crystal's_ballistic_conductance_per_fOhm_m2": 1.36, "percent_of_channels_reflected": 72.0, "specific_resistance_by_spin_fOhm_m2": {"up": 3.77, "down": 3.77}, "change_in_the_resistance_on_every_other_k_point_percent": -0.7}, "LDA": {"specific_resistance_fOhm_m2": 1.87, "conductance_per_fOhm_m2": 0.3842, "perfect_crystal's_ballistic_conductance_per_fOhm_m2": 1.37, "percent_of_channels_reflected": 71.9, "specific_resistance_by_spin_fOhm_m2": {"up": 3.74, "down": 3.74}, "change_in_the_resistance_on_every_other_k_point_percent": -0.6}}, "range_across_methods_as_percent_of_their_mean": 9.9, "what_it_adds_to_a_via_of_10_by_10_nm_in_r²SCAN_ohm": 20.6, "spin": "r²SCAN's resistance is with spin, and with moments of up to 0.7 μB at or near the join. Without spin the same structure has 2.02 fΩ m² (2% less). PBEsol and LDA lost those moments, which may be an artefact of r²SCAN, so the value without spin is the one to compare across methods.", "r²SCAN_without_spin": {"specific_resistance_fOhm_m2": 2.02, "conductance_per_fOhm_m2": 0.3628, "perfect_crystal's_ballistic_conductance_per_fOhm_m2": 1.36, "percent_of_channels_reflected": 73.3, "change_in_the_resistance_on_every_other_k_point_percent": -1.0}}, "adhesion": {"the weakest cut": {"work_of_separation_J_m2": {"r²SCAN": 3.33, "PBEsol": 3.44, "RPBE": 2.62}, "O_atoms_on_each_half": {"lower": 1, "upper": 4}, "outer_layers_of_each_relaxed_half_ending_at_its_face": {"lower": "5 Al + 5 Ru / 4 Al + 4 Ru / 1 O", "upper": "5 Al + 5 Ru / 4 Al + 4 Ru + 2 O / 2 O"}, "work_functions_of_the_parted_faces_in_r²SCAN_eV": {"lower half": 4.78, "upper half": 4.9}}}, "other_low_forms": [{"r²SCAN_energy_over_the_given_form_J_m2": 0.081, "r²SCAN_specific_resistance_fOhm_m2": 2.11, "spin": "Unlike the given form's, its transmission has no moments."}, {"r²SCAN_energy_over_the_given_form_J_m2": 0.096, "the_conductor's_atoms_at_the_join_beyond_two_perfect_faces": -2, "r²SCAN_specific_resistance_fOhm_m2": 2.26, "spin": "Unlike the given form's, its transmission has no moments."}], "with_copper_for_comparison": {"Cu(111) | about 7.5 O atoms per nm² | Cu(111)": {"specific_resistance_fOhm_m2": {"r²SCAN": 1.27, "PBEsol": 1.19, "LAK": 1.32}, "work_of_separation_J_m2": {"r²SCAN": 1.55, "PBEsol": 1.49, "RPBE": 0.67}}}, "bonds_and_charges_in_r²SCAN": {"O": {"its_atoms": {"O": {"atoms": 5, "mean_bader_charge_e": -1.71, "mean_hirshfeld_moment_muB": 0.0}}, "their_neighbours": {"O-O": {"shortest_A": 2.44}, "O-Al": {"shortest_A": 1.72, "within_2.24_A": {"for_each_atom": 3.0, "mean_A": 1.84}}, "O-Ru": {"shortest_A": 2.14, "within_2.53_A": {"for_each_atom": 0.8, "mean_A": 2.21}}}, "the_leads'_atoms_within_its_range_of_heights": {"Al": {"atoms": 4, "mean_bader_charge_e": 2.27, "mean_hirshfeld_moment_muB": 0.0}, "Ru": {"atoms": 4, "mean_bader_charge_e": -0.87, "mean_hirshfeld_moment_muB": -0.22}}, "the_leads'_atoms_that_it_touches_beyond_that_range": {"Al": {"atoms": 5, "mean_bader_charge_e": 2.19, "mean_hirshfeld_moment_muB": 0.0}, "Ru": {"atoms": 3, "mean_bader_charge_e": -1.45, "mean_hirshfeld_moment_muB": 0.02}}}, "the leads' deeper relaxed planes": {"lower RuAl": {"Al": {"atoms": 10, "mean_bader_charge_e": 2.06, "mean_hirshfeld_moment_muB": 0.0}, "Ru": {"atoms": 10, "mean_bader_charge_e": -2.23, "mean_hirshfeld_moment_muB": -0.02}}, "upper RuAl": {"Ru": {"atoms": 8, "mean_bader_charge_e": -2.19, "mean_hirshfeld_moment_muB": -0.02}, "Al": {"atoms": 9, "mean_bader_charge_e": 2.08, "mean_hirshfeld_moment_muB": 0.0}}}, "net_bader_charge_e_per_nm2": {"O": -13.6}}, "notes": ["From the bottom up, the repeat's layers of atoms around the O are 5 Al + 5 Ru / 4 Al + 4 Ru / 4 O + 1 Al / 4 Ru + 3 Al / 1 O / 5 Al + 5 Ru / 5 Al + 5 Ru, with 2.1, 1.2, 1.0, 1.1, 1.1 and 2.1 Å between their mean heights. The plane there that the fewest bonds between the leads' atoms cross has 57% as many as in the lower crystal, counting a bond as fading from 2.66 to 2.97 Å.", "On parting, 1 Al of the leads moved by over 1 Å (up to 1.1), and the work includes whatever that rebuilding gains.", "In PBEsol and LDA: some or all of the moments that the run started with faded.", "The largest moment between the leads is 0.7 μB in r²SCAN, 0.0 μB in PBEsol and 0.0 μB in LDA.", "r²SCAN found moments of up to 0.7 μB in the stack, 1.1 μB in the lower half and 1.2 μB in the upper half, counting the slab's far faces.", "RPBE found moments of up to 0.7 μB in the lower half and 0.4 μB in the upper half, counting the slab's far faces."], "structure": {"about": "The relaxed slab. Its first 20 atoms and its next 20 are perfect crystal, which the lower and the upper lead continue.", "cell_A": [[7.3069, 0.0, 0.0], [2.4356, 8.6113, 0.0], [0.0, 0.0, 35.0]], "atoms_A": [["Al", 7.307, 2.583, 8.609], ["Al", 2.436, 6.028, 8.609], ["Al", 2.436, 0.861, 8.609], ["Al", 4.871, 4.306, 8.609], ["Al", 7.307, 7.75, 8.609], ["Ru", 4.871, 1.722, 8.609], ["Ru", 7.307, 5.167, 8.609], ["Ru", 0.0, 0.0, 8.609], ["Ru", 2.436, 3.445, 8.609], ["Ru", 4.871, 6.889, 8.609], ["Al", 6.089, 0.861, 6.5], ["Al", 1.218, 4.306, 6.5], ["Al", 3.653, 7.75, 6.5], ["Al", 3.653, 2.583, 6.5], ["Al", 6.089, 6.028, 6.5], ["Ru", 3.653, 0.0, 6.5], ["Ru", 6.089, 3.445, 6.5], ["Ru", 8.525, 6.889, 6.5], ["Ru", 1.218, 1.722, 6.5], ["Ru", 3.653, 5.167, 6.5], ["Ru", 3.889, 8.143, 23.576], ["Ru", 3.889, 2.976, 23.576], ["Ru", 6.324, 6.421, 23.576], ["Ru", 6.324, 1.254, 23.576], ["Ru", 1.453, 4.698, 23.576], ["Al", 3.889, 0.393, 23.576], ["Al", 6.324, 3.837, 23.576], ["Al", 8.76, 7.282, 23.576], ["Al", 1.453, 2.115, 23.576], ["Al", 3.889, 5.559, 23.576], ["Ru", 2.671, 1.254, 25.685], ["Ru", 5.106, 4.698, 25.685], ["Ru", 7.542, 8.143, 25.685], ["Ru", 7.542, 2.976, 25.685], ["Ru", 2.671, 6.421, 25.685], ["Al", 5.106, 2.115, 25.685], ["Al", 7.542, 5.559, 25.685], ["Al", 0.235, 0.393, 25.685], ["Al", 2.671, 3.837, 25.685], ["Al", 5.106, 7.282, 25.685], ["Al", 3.635, 7.66, 14.756], ["Al", 5.29, 2.173, 17.288], ["Al", 5.816, 0.709, 14.879], ["Ru", 8.569, 6.764, 15.02], ["Ru", 3.661, 5.186, 15.015], ["Ru", 6.085, 6.253, 15.008], ["Al", 2.431, 6.006, 12.775], ["Al", 2.416, 0.853, 12.736], ["Al", 4.878, 4.297, 12.821], ["Al", 7.294, 7.746, 12.827], ["Al", 7.302, 2.59, 12.822], ["Ru", 7.3, 5.187, 12.892], ["Ru", 7.288, 0.002, 12.854], ["Ru", 2.452, 3.424, 12.836], ["Ru", 4.894, 6.868, 12.819], ["Ru", 4.868, 1.748, 12.835], ["Al", 1.22, 4.306, 10.711], ["Al", 3.639, 7.766, 10.69], ["Al", 3.642, 2.57, 10.68], ["Al", 6.111, 6.014, 10.7], ["Al", 6.083, 0.861, 10.699], ["Ru", 6.096, 3.454, 10.711], ["Ru", 8.522, 6.882, 10.711], ["Ru", 1.199, 1.732, 10.712], ["Ru", 3.666, 5.172, 10.705], ["Ru", 6.089, 8.593, 10.724], ["Ru", 7.511, 5.272, 17.106], ["Ru", 2.595, 6.383, 17.182], ["Ru", 6.084, 3.72, 15.029], ["Ru", 5.024, 4.79, 17.152], ["Ru", 7.508, 7.847, 17.103], ["Al", 3.652, 2.494, 14.925], ["Al", 5.056, 7.365, 17.268], ["Al", 1.262, 4.185, 14.902], ["Al", 2.656, 3.913, 17.366], ["Al", 1.023, 1.427, 16.575], ["Ru", 1.434, 4.737, 19.337], ["Ru", 3.807, 8.11, 19.373], ["Ru", 3.953, 2.998, 19.319], ["Ru", 6.293, 6.395, 19.272], ["Ru", 6.302, 1.167, 19.339], ["Al", 3.88, 5.574, 19.402], ["Al", 3.879, 0.379, 19.38], ["Al", 6.359, 3.843, 19.346], ["Al", 8.686, 7.261, 19.348], ["Al", 1.594, 2.264, 19.543], ["Ru", 2.662, 6.429, 21.466], ["Ru", 2.69, 1.251, 21.481], ["Ru", 5.123, 4.697, 21.475], ["Ru", 7.533, 8.138, 21.461], ["Ru", 7.544, 3.002, 21.462], ["Al", 5.101, 7.281, 21.467], ["Al", 5.129, 2.101, 21.473], ["Al", 7.525, 5.577, 21.471], ["Al", 0.24, 0.413, 21.524], ["Al", 2.696, 3.852, 21.501], ["O", 4.257, 8.58, 16.13], ["O", 6.73, 1.83, 16.032], ["O", 2.099, 2.718, 16.044], ["O", 4.38, 1.167, 16.048], ["O", 0.848, 1.278, 18.279]]}, "run_times": ["r²SCAN relaxation of a bulk crystal, in our DFT code (2 atoms): 9 s on 16 vCPUs (AMD EPYC).", "r²SCAN relaxation of the bulk crystals on their common plane lattice, in our DFT code (2 atoms): 12 s on 16 vCPUs (AMD EPYC).", "search for the stack's forms with the learned potentials PET-MAD-XS and PET-MAD, 4 runs (101 to 103 atoms): 2,818 to 3,730 s each on 16 vCPUs (AMD EPYC).", "r²SCAN relaxation of the stack, in our DFT code, 16 runs (101 to 113 atoms): 14 to 28 s each on one H200.", "r²SCAN single point of a strained bulk crystal, in our DFT code (2 atoms): 23 s on 16 vCPUs (AMD EPYC).", "r²SCAN single point, in our DFT code, 7 runs (49 to 101 atoms): 28 to 103 s each on one H200.", "r²SCAN single point, in our DFT code (103 atoms): 73 s on one H100.", "search for the weakest cut with the learned potentials PET-MAD-XS and PET-MAD, 2 runs (101 atoms): 270 to 295 s each on 16 vCPUs (AMD EPYC).", "r²SCAN relaxation of one of the parted halves, in our DFT code, 14 runs (48 to 53 atoms): 9 to 20 s each on one H200.", "PBEsol relaxation of a bulk crystal, in our DFT code (2 atoms): 9 s on 16 vCPUs (AMD EPYC).", "PBEsol single point, in our DFT code, 3 runs (49 to 101 atoms): 17 to 22 s each on one H200.", "RPBE relaxation of a bulk crystal, in our DFT code (2 atoms): 14 s on 16 vCPUs (AMD EPYC).", "RPBE single point, in our DFT code, 3 runs (49 to 101 atoms): 14 to 20 s each on one H200.", "r²SCAN transmission in our DFT code, 3 runs (201 to 203 atoms): 77 to 155 s each on one H200.", "PBEsol transmission in our DFT code (201 atoms): 131 s on one H200.", "LDA transmission in our DFT code (201 atoms): 153 s on one H200.", "r²SCAN transmission in our DFT code (201 atoms): 82 s on one H100."]}